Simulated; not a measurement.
{"formula": "C13H21Cl2Ir", "space_group": "P-1", "property": "orbital make-up of the electronic states", "method": {"name": "r²SCAN+rVV10, with Löwdin's projections of the states", "program": "our DFT code", "known_error": "In our tests on 61 crystals, our DFT code and VASP agreed within 0.05 eV on a centre and 1 point on a share nine times in ten, but another choice of orbitals often changes a share by 10 to 60% of itself, and typically moves a centre by 0.1 eV, or by 0.3 for an early metal's d and 0.7 for a metal's p."}, "notes": ["Our DFT code projects the states on free atoms' orbitals, made orthogonal by Löwdin's method, and our own script averages over energy, so counts and shares are approximate.", "A shell's centre is the mean energy of the middle 80% of its filled states, over all its element's atoms, and its marks are the means around their 10% and 90% points. Its count includes its share of the bonds, so a formally empty shell has one too.", "Energies are from the valence-band top, and states are counted down to −12 eV, or −17 for C 2p and Cl 3p. A shell may have gaps between its marks, so its centre is a mean and needn't be a level. Weight in a distant band can pull a mark far out, and the centre too.", "The shares of the highest filled and the lowest empty state are means over any states that are degenerate with them. Those within 0.3 eV can differ, since a flatter band nearby can outweigh that state.", "The rest of the states lies in shells that aren't named, such as most elements' outer s, or in no orbital, as between the atoms. Most metals' empty p shells aren't projected on, so their neighbours' counts and shares take in part of that weight.", "These states are calculated without spin–orbit coupling, which would split Ir 5d.", "The remaining notes are on the crystal's structure and ground state.", "In a crystal of molecules, the gap in r²SCAN+rVV10 was typically 35 to 45% narrower than by G₀W₀ in our tests.", "With spin–orbit coupling a gap in r²SCAN+rVV10 is usually too narrow, so it needn't be nearer the real one than the gap without."], "structure": {"cell": {"a": 8.286, "b": 8.986, "c": 9.551, "alpha": 103.03, "beta": 98.6, "gamma": 100.56}, "sites": [["Ir", "2i", 0.1859, 0.1013, 0.1521], ["C", "2i", 0.0302, 0.2225, 0.4886], ["C", "2i", 0.0518, 0.4225, 0.2521], ["C", "2i", 0.1956, 0.3438, 0.2495], ["C", "2i", 0.2209, 0.2702, 0.5044], ["C", "2i", 0.2495, 0.3969, 1.0029], ["C", "2i", 0.2706, 0.2692, 0.3572], ["C", "2i", 0.2854, 0.3331, 0.1324], ["C", "2i", 0.2898, 0.437, 0.6041], ["C", "2i", 0.294, 0.1566, 0.5791], ["C", "2i", 0.4142, 0.22, 0.3039], ["C", "2i", 0.4186, 0.2537, 0.1638], ["C", "2i", 0.4604, 0.8548, 0.6268], ["C", "2i", 0.4587, 0.7797, 0.9308], ["H", "2i", 0.0176, 0.8958, 0.5829], ["H", "2i", 0, 0.2224, 0.5962], ["H", "2i", 0.0361, 0.6996, 0.5567], ["H", "2i", 0.0473, 0.4877, 0.1687], ["H", "2i", 0.0676, 0.6618, 0.7697], ["H", "2i", 0.0652, 0.5057, 0.3579], ["H", "2i", 0.1226, 0.3436, 0.9398], ["H", "2i", 0.2399, 0.152, 0.676], ["H", "2i", 0.2395, 0.5246, 0.5595], ["H", "2i", 0.2617, 0.5237, 0.0398], ["H", "2i", 0.2564, 0.4428, 0.7113], ["H", "2i", 0.2615, 0.0385, 0.5061], ["H", "2i", 0.3373, 0.3747, 0.9305], ["H", "2i", 0.3495, 0.6816, 0.9021], ["H", "2i", 0.3862, 0.7753, 0.5239], ["H", "2i", 0.3745, 0.8842, 0.6992], ["H", "2i", 0.4263, 0.4685, 0.6199], ["H", "2i", 0.4296, 0.1932, 0.6153], ["H", "2i", 0.4127, 0.8829, 0.9192], ["H", "2i", 0.4795, 0.0381, 0.3966], ["H", "2i", 0.4872, 0.2018, 0.9536], ["Cl", "2i", 0.1196, 0.9815, 0.8858], ["Cl", "2i", 0.1958, 0.8465, 0.186]], "relaxed_in": "r²SCAN+rVV10", "starting_structure": "a measured one from the Crystallography Open Database"}, "values": {"filled_shells": {"Ir 5d": {"electrons_per_atom": 7.3, "centre_eV": -1.94, "lower_mark_eV": -5.4, "upper_mark_eV": -0.1}, "C 2p": {"electrons_per_atom": 3.2, "centre_eV": null, "lower_mark_eV": null, "upper_mark_eV": -2.6}, "H 1s": {"electrons_per_atom": 0.6, "centre_eV": -4.96, "lower_mark_eV": -8.1, "upper_mark_eV": -3.0}, "Cl 3p": {"electrons_per_atom": 5.5, "centre_eV": -2.43, "lower_mark_eV": -4.6, "upper_mark_eV": -0.3}}, "shares_within_0.3_eV_of_the_valence_band_top_percent": {"Ir 5d": 51, "Cl 3p": 35, "C 2p": 11, "H 1s": 1, "the rest": 2}, "shares_within_0.3_eV_of_the_conduction_band_bottom_percent": {"Ir 5d": 44, "C 2p": 36, "Cl 3p": 9, "H 1s": 5, "the rest": 7}, "shares_of_the_highest_filled_state_percent": {"Ir 5d": 51, "Cl 3p": 36, "C 2p": 10, "H 1s": 1, "the rest": 1}, "shares_of_the_lowest_empty_state_percent": {"Ir 5d": 44, "C 2p": 35, "Cl 3p": 8, "H 1s": 6, "the rest": 7}}, "ground_state": {"method": "r²SCAN+rVV10", "program": "our DFT code", "energy_above_hull_meV_per_atom": 65, "magnetic_order": "none"}, "notes_on_the_results": {"notes": ["Part of C 2p lies far down, among the s bands, which pull its lower mark down to −10.8 eV, and can pull its centre too, which comes out at −5.41 eV, so neither is given as a value."]}, "run_times": {"this_property": ["Our DFT code, r²SCAN+rVV10 single point with density of states (74 atoms, 36 k-points, 294-point k-mesh for the density of states): 3.2 min on 16 vCPUs (Intel Xeon)."]}}